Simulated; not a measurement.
{"formula": "LaRh2Sn2", "space_group": "I4/mmm", "property": "orbital make-up of the electronic states", "method": {"name": "r²SCAN, with Löwdin's projections of the states", "program": "our DFT code", "known_error": "In our tests on 61 crystals, our DFT code and VASP agreed within 0.05 eV on a centre and 1 point on a share nine times in ten, but another choice of orbitals often changes a share by 10 to 60% of itself, and typically moves a centre by 0.1 eV, or by 0.3 for an early metal's d and 0.7 for a metal's p."}, "notes": ["Our DFT code projects the states on free atoms' orbitals, made orthogonal by Löwdin's method, and our own script averages over energy, so counts and shares are approximate.", "A shell's centre is the mean energy of the middle 80% of its filled states, over all its element's atoms, and its marks are the means around their 10% and 90% points. Its count includes its share of the bonds, so a formally empty shell has one too.", "Energies are from the Fermi level, and states are counted down to −12 eV, or −17 for La 5d, Sn 5s and Sn 5p. A shell may have gaps between its marks, so its centre is a mean and needn't be a level. Weight in a distant band can pull a mark far out, and the centre too.", "Densities of states are of both spins, and are converged to about 5%, except beside narrow peaks and in dips. Those at the Fermi level are averaged over about 0.1 eV, so beside a steep edge they take in its tail.", "The rest of the states lies in shells that aren't named, such as most elements' outer s, or in no orbital, as between the atoms. Most metals' empty p shells aren't projected on, so their neighbours' counts and shares take in part of that weight.", "The d shell of La is wide enough to take in part of the neighbours' states, so its weight in the filled states and at the Fermi level can be too high.", "The f shell of La is empty in the free atom, so its count is mixed in from other states, and its weight in the filled states and at the Fermi level depends much on the projection.", "These states are calculated without spin–orbit coupling, which would split Sn 5p."], "structure": {"cell": {"a": 4.435, "c": 11.266}, "sites": [["La", "2a", 0, 0, 0], ["Rh", "4d", 0, 0.5, 0.25], ["Sn", "4e", 0, 0, 0.3706]], "relaxed_in": "r²SCAN", "starting_structure": "a calculated one from the Alexandria database"}, "values": {"filled_shells": {"La 5d": {"electrons_per_atom": 2.0, "centre_eV": -2.37, "lower_mark_eV": -6.9, "upper_mark_eV": -0.3}, "La 4f": {"electrons_per_atom": 0.2, "centre_eV": -1.77, "lower_mark_eV": -4.6, "upper_mark_eV": -0.2}, "Rh 4d": {"electrons_per_atom": 8.4, "centre_eV": -2.61, "lower_mark_eV": -4.2, "upper_mark_eV": -1.3}, "Sn 5s": {"electrons_per_atom": 1.3, "centre_eV": -8.13, "lower_mark_eV": -9.3, "upper_mark_eV": -4.2}, "Sn 5p": {"electrons_per_atom": 2.7, "centre_eV": -3.2, "lower_mark_eV": -5.3, "upper_mark_eV": -0.9}}, "states_at_the_fermi_level_per_eV_per_atom": 0.61, "mean_states_per_eV_per_atom_in_ranges_from_the_fermi_level": {"−1.5 to 0 eV": 0.53, "−0.3 to 0 eV": 0.5, "0 to 0.3 eV": 0.91, "0 to 1.5 eV": 0.61}, "shares_at_the_fermi_level_percent": {"Rh 4d": 41, "La 5d": 27, "Sn 5p": 21, "La 4f": 3, "Sn 5s": 2, "the rest": 6}, "states_at_the_fermi_level_per_eV_per_atom_of_its_element": {"La 5d": 0.82, "La 4f": 0.091, "Rh 4d": 0.63, "Sn 5s": 0.027, "Sn 5p": 0.33}}, "ground_state": {"method": "r²SCAN", "program": "our DFT code", "energy_above_hull_meV_per_atom": 60, "magnetic_order": "none"}, "notes_on_the_results": {"notes": ["Within 1.5 eV of the Fermi level the density of states, per eV and atom and averaged over about 0.1 eV, is highest (1.07) at +0.30 eV. It stays above half of that from −0.08 to +0.72 eV. Within 1.5 eV of the Fermi level it is lowest (0.28) at +1.30 eV.", "The remaining notes are on the crystal's structure and ground state.", "The crystal lies 60 meV per atom above another structure of this formula, one from OQMD in space group P4/nmm."]}, "run_times": {"this_property": ["Our DFT code, r²SCAN single point with density of states (5 atoms, 9×9×9 k-mesh, 16×16×16 k-mesh for the density of states): 38 s on 4 vCPUs (Intel Xeon)."]}}